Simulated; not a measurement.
{"formula": "FeP3O9", "space_group": "P2_12_12_1", "property": "altermagnetism and spin splitting", "method": {"name": "r²SCAN+U (U = 2.5 eV on Fe)", "program": "dft", "known_error": "Its classing of a given order agreed with a second analysis for all 137 antiferromagnets in our tests, and r²SCAN overstated the largest splitting by 40% in the one metal that we set against photoemission (Yang et al., arXiv:2405.12575)."}, "notes": ["These values belong to the calculated collinear order, which may well not be the real one, and another order would have others.", "The remaining notes are on the crystal's structure and ground state.", "In our tests on oxides, the gap in r²SCAN with a U missed measured ones by 0.5 eV on average, and was about as often too wide as too narrow.", "r²SCAN+U can choose the wrong magnetic order, or give one to a crystal that really has none."], "caution": "Some of these results are doubtful; see the notes after them.", "values": {"is_altermagnet": true, "largest_spin_moment_within_a_sphere_μB": 4.1, "wave_type": "d", "mean_splitting_in_the_top_1_eV_of_filled_states_eV": 0.01, "mean_splitting_in_the_bottom_1_eV_of_empty_states_eV": 0.0, "largest_splitting_in_those_filled_states_eV": 0.075, "is_clearly_below_other_sorts_of_order": false, "best_other_order_less_best_altermagnet_meV_per_magnetic_atom": 0.2}, "structure": {"cell": {"a": 8.403, "b": 8.496, "c": 8.55}, "sites": [["Fe", "4a", 0.133, 0.1407, 0.1466], ["P", "4a", 0.0333, 0.6788, 0.6906], ["P", "4a", 0.181, 0.5124, 0.1879], ["P", "4a", 0.2021, 0.1946, 0.5493], ["O", "4a", 0.042, 0.2239, 0.6455], ["O", "4a", 0.0941, 0.1223, 0.9165], ["O", "4a", 0.1, 0.5952, 0.32], ["O", "4a", 0.1001, 0.3731, 0.1184], ["O", "4a", 0.1345, 0.8128, 0.6375], ["O", "4a", 0.1442, 0.5349, 0.7439], ["O", "4a", 0.1549, 0.1619, 0.3852], ["O", "4a", 0.1907, 0.9146, 0.1359], ["O", "4a", 0.2197, 0.6339, 0.0513]], "relaxed_in": "r²SCAN+U (U = 2.5 eV on Fe)", "starting_structure": "a calculated one from the Alexandria database"}, "ground_state": {"method": "r²SCAN+U", "program": "dft", "energy_above_hull_meV_per_atom": 8, "magnetic_order": "antiferromagnetic"}, "notes_on_the_results": {"notes": ["In the calculated order, spins are parallel out to 5.12 Å, and opposed in all of the Fe–Fe pairs at 5.23 Å and in all at 5.28 Å. The real crystal's pattern can be another.", "It is an altermagnet, of d-wave type. No translation or inversion takes one spin's atoms to the other's, but a twofold screw rotation does. So the two spins' bands are split, with a sign that changes across two surfaces through Γ. Of the orders that were searched, the best that isn't an altermagnet lies within 0.5 meV per Fe of it, which is too close to rank. That compares the best order of each sort on the structure and k-points of the search's rougher runs, and so leaves out what each gains by relaxing. An order that alternates from cell to cell is no altermagnet. For each of the 7 distinct ways to double the cell, the one that is most like this order was also run, with no atom moved from this order's own relaxed structure. The lowest of those, which alternates across the (011) planes, lies within 0.5 meV per Fe of it, which is too close to rank. The energy that is given for the best other order counts the lowest of the doubled cells too.", "The splittings leave out spin–orbit coupling, and are between each band and the same band of the other spin at its k-point. A mean splitting is over a mesh of 251 k-points that is skewed to keep off the planes where symmetry allows no splitting. The largest splitting found in the top 1 eV of the filled states is 0.075 eV, between −0.34 and −0.27 eV from the valence top, at a point near k = (0.21, 0.01, 0.23). Bands are paired in order of energy, which understates a splitting where they cross. Here k is in the reciprocal axes of the conventional cell.", "The remaining notes are on the crystal's structure and ground state.", "The crystal lies 8 meV per atom above another structure of this formula, a measured one (COD 1520966) in space group Cc."]}, "run_times": {"this_property": ["r²SCAN+U single point with band energies (52 atoms, 72 k-points, bands at 125 k-points, spin-polarised): 4.6 min on 16 vCPUs (Intel Xeon).", "r²SCAN+U single point, 8 runs (spin-polarised): from 30 s (52 atoms, 32 k-points) to 2.3 min (104 atoms, 16 k-points) on 16 vCPUs, summing to 9.8 min.", "Together these used 3.8 vCPU-hours."]}}